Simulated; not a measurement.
{"formula": "Rb4Se5S3", "space_group": "C2/m", "property": "band gap", "method": {"name": "HSE06, without phonons or spin–orbit coupling", "program": "dft", "known_error": "In our tests HSE06 closed several narrow gaps, of up to 0.3 eV, and an optical one of 0.75 eV. A zero can also be false where the real crystal has a lower symmetry."}, "notes": ["The calculation keeps the crystal's symmetry, so it could miss a gap that needs orbitals or charges to order, or atoms to pair."], "structure": {"cell": {"a": 18.636, "b": 4.69, "c": 11.226, "beta": 124.97}, "sites": [["Rb", "4i", 0.2199, 0, 0.1696], ["Rb", "4i", 0.4807, 0, 0.6986], ["Se", "2a", 0, 0, 0], ["Se", "4i", 0.1033, 0, 0.5861], ["Se", "4i", 0.2137, 0, 0.5441], ["S", "2b", 0, 0.5, 0], ["S", "4i", 0.1456, 0, 0.8137]], "relaxed_in": "r²SCAN+rVV10", "starting_structure": "a calculated one from the Alexandria database"}, "values": {"band_gap_eV": 0.0}, "ground_state": {"method": "r²SCAN+rVV10", "program": "dft", "energy_above_hull_meV_per_atom": 117, "band_gap_eV": 0.0, "magnetic_order": "none"}, "run_times": {"this_property": ["HSE06 single point with band energies (12 atoms, 54 k-points, bands at 9 k-points): 40 s on 32 vCPUs (Intel Xeon)."]}}